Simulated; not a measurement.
{"formula": "Mn2Mo3O8", "space_group": "P6_3mc", "property": "relaxed structure and ground state", "method": {"name": "r²SCAN+U (U = 1.7 eV on Mn and 2.7 eV on Mo)", "program": "our DFT code", "in_general": "The crystal is relaxed with density functional theory in our DFT code, a plane-wave PAW code, using r²SCAN+U, with spin. That is r²SCAN, a meta-GGA functional, with Dudarev's U of 1.4 eV on Ti, 1 eV on V, 1 eV on Cr, 1.7 eV on Mn, 2.5 eV on Fe, 2.3 eV on Co, 2.4 eV on Ni, 2.7 eV on Mo and 3 eV on W. DFT starts from a learned potential's guess (PET-MAD or PET-OMat) where that lies near the starting structure, and from the starting structure too where the guess goes far. A few collinear magnetic orders are tried wherever a moment survives, and the relaxation keeps the starting symmetry unless such an order, or an order of the orbitals, lowers it. All this is at 0 K, for perfectly ordered crystals, without zero-point energy, spin–orbit coupling or long-range dispersion forces. Each U acts on the metal's d orbitals, made orthogonal to its neighbours' orbitals. Shinagawa et al. fitted the values to oxides' enthalpies and cathodes' voltages (2026, arXiv:2611.35542), and we refitted V's and Fe's to measured enthalpies, since theirs act on other orbitals and are too strong on these. With a U the d electrons can settle in several states. So where a magnetic ion's electrons have a choice of orbitals, or a magnet has little or no gap, our DFT code searches for the lowest state within the cell. Where its orbitals have less symmetry than the crystal, the atoms are free to follow. Bonding puts some charge into orbitals that are formally empty, most often under 0.4 of an electron for each orbital and spin, but up to about 0.75 in those that point at the anions around trivalent or tetravalent Mn or Ni. So a d shell's printed occupations add up to more than its ion's count, by about 0.3 for a divalent ion in an oxide, 1 for a trivalent one, 2 for a tetravalent one, and 2 to 4.5 where it is formally empty.", "caveats": ["The reference energies of O₂, F₂, Cl₂ and each metal with a U, and most values of U, were fitted to measured formation enthalpies, which may have included this crystal's."]}, "structure": {"cell": {"a": 5.799, "c": 10.303}, "sites": [["Mn", "2b", "1/3", "2/3", 0], ["Mn", "2b", "1/3", "2/3", 0.4381], ["Mo", "6c", 0.1453, 0.8547, 0.7021], ["O", "2a", 0, 0, 0.0637], ["O", "2b", "1/3", "2/3", 0.8031], ["O", "6c", 0.1644, 0.8356, 0.3159], ["O", "6c", 0.4876, 0.5124, 0.5929]], "relaxed_in": "r²SCAN+U (U = 1.7 eV on Mn and 2.7 eV on Mo)", "starting_structure": "a measured one from the Crystallography Open Database", "before_relaxation": {"space_group": "P6_3mc", "cell": {"a": 5.8, "c": 10.242}, "sites": [["Mn", "2b", "1/3", "2/3", 0], ["Mn", "2b", "1/3", "2/3", 0.4382], ["Mo", "6c", 0.1459, 0.8541, 0.702], ["O", "2a", 0, 0, 0.0642], ["O", "2b", "1/3", "2/3", 0.8036], ["O", "6c", 0.1646, 0.8354, 0.3166], ["O", "6c", 0.4874, 0.5126, 0.5918]]}}, "values": {"volume_Å3_per_atom": 11.54, "density_g_per_cm3": 5.82, "formation_energy_eV_per_atom": -1.963, "band_gap_eV": 1.98, "least_direct_gap_eV": 1.98, "magnetic_order": "antiferromagnetic", "net_spin_moment_μB_per_formula_unit": 0.0, "largest_atomic_spin_moment_μB": 4.17}, "measured": ["Measured at an unlisted temperature: a = 5.800 Å and c = 10.242 Å (Abe et al., Journal of Solid State Chemistry, 2009; COD 1563739). The relaxed volume is 0.6% larger. In the measured cell, the relaxed fractional coordinates put every atom within 0.02 Å of its measured place."], "notes_on_the_results": {"notes": ["Relaxed Mn₂Mo₃O₈: space group P6_3mc, 26 atoms in the primitive cell, 11.54 Å³ per atom, 5.82 g/cm³", "Neighbours: Mn1 has 4 O (1 at 2.03 and 3 at 2.04 Å) [MnO₄ tetrahedron, angles 100 to 118°]. Mn2 has 6 O (3 at 2.11 and 3 at 2.22 Å) [MnO₆ octahedron, angles 74 to 98°]. Mo has 6 O at 1.96 to 2.16 Å and 2 Mo at 2.53 Å [MoO₆ octahedron, uneven bonds, angles 78 to 101°]. O1 has 3 Mo at 2.04 Å. O2 has 1 Mn at 2.03 Å and 3 Mo at 2.16 Å. O3 has 2 Mo at 1.96 Å and 1 Mn at 2.11 Å. O4 has 2 Mn at 2.04 and 2.22 Å and 2 Mo at 2.08 Å. The shortest Mn–Mo distance is 3.31 Å and Mn–Mn 3.41 Å.", "DFT ends in this structure from the starting structure. From a learned potential's guess it ends instead in another form, with space group P6_3mc and 12.45 Å³ per atom, which is 16 meV per atom lower. That form is antiferromagnetic, with moments of up to 4.22 μB within atomic spheres.", "Written out, that form is {\"group\": \"P6_3mc\", \"cell\": {\"a\": 6.228, \"c\": 9.633}, \"sites\": [[\"Mn\", \"2b\", \"1/3\", \"2/3\", 0], [\"Mn\", \"2b\", \"1/3\", \"2/3\", 0.3831], [\"Mo\", \"6c\", 0.1644, 0.8356, 0.6714], [\"O\", \"2a\", 0, 0, 0.0618], [\"O\", \"2b\", \"1/3\", \"2/3\", 0.7878], [\"O\", \"6c\", 0.1663, 0.8337, 0.2616], [\"O\", \"6c\", 0.4784, 0.5216, 0.5487]]}", "Neighbours in that form: Mn1 has 4 O (1 at 2.04 and 3 at 2.08 Å) [MnO₄, with angles of 103 and 115°]. Mn2 has 6 O (3 at 2.15 and 3 at 2.23 Å) [MnO₆ octahedron, angles 75 to 95°]. Mo has 6 O at 1.98 to 2.14 Å [MoO₆ octahedron, angles 81 to 103°]. O1 has 3 Mo at 2.06 Å. O2 has 1 Mn at 2.04 Å and 3 Mo at 2.14 Å. O3 has 2 Mo at 1.98 Å and 1 Mn at 2.15 Å. O4 has 2 Mo at 2.08 Å and 2 Mn at 2.08 and 2.23 Å. The shortest Mo–Mo distance is 3.07 Å, Mn–Mo 3.32 Å and Mn–Mn 3.69 Å.", "What follows is of the first structure, and not of that form.", "Formation energy: −1.963 eV per atom, from Mn's fitted energy, Mo's fitted energy and O₂'s fitted energy.", "In r²SCAN+U, our DFT code puts Mo₂O₃, of which our lists have no measured sample, 0.2 eV per Mo below a mixture of Mo and MoO₂, with the metal at its fitted energy. VASP, whose U acts on other orbitals, puts it 0.1 eV above. So the energy of a reaction in which trivalent Mo changes its valence is unsure by a few tenths of an eV per Mo. The U also works against Mo–Mo bonds, and removes the pairs of MoO₂'s measured structure.", "Magnetism: antiferromagnetic, with no net moment. Spins are opposed in all of the Mn1–Mn2 pairs at 3.41 Å and in none at 4.51 Å. The spins form alternating (100) layers, 1.7 to 3.3 Å apart. The moments within atomic spheres, whose radii are about 0.4 of each atom's shortest bond and so grow with it, are Mn1 ±4.03, Mn2 ±4.17 μB.", "This is the lowest state found from 11 collinear starts. On the structure relaxed from parallel spins, rougher runs with fewer k-points give the states these energies in meV per Mn, by the share of pairs that are opposed: all of Mn1–Mn2 at 3.41 Å, all at 4.50 Å and none of Mn1–Mn1 at 6.14 Å, −11.6; this order (all of Mn1–Mn2 at 3.41 Å, none at 4.50 Å and all of Mn1–Mn1 at 6.14 Å), −11.6; 2/3 of Mn1–Mn2 at 3.41 Å, all at 4.50 Å and 1/3 of Mn1–Mn1 at 6.14 Å, −10.2; parallel, 0. With each relaxed and with the full k-points, this state lies 12.2 meV per Mn below parallel spins. The list leaves out further states, from −8.6 up.", "Occupations of the d shells' natural orbitals, out of 1 for each spin, with U = 1.7 eV on Mn and 2.7 eV on Mo: Mn1, majority 1.00 × 2, 0.98 × 3 and minority 0.08 × 2, 0.07, 0.03 × 2; Mn2, majority 0.99 × 3, 0.98 × 2 and minority 0.09 × 2, 0.03, 0.02 × 2; Mo, majority 0.62, 0.57, 0.36, 0.32, 0.30 and minority 0.62, 0.56, 0.35, 0.32, 0.28.", "Band gap (r²SCAN+U): 1.98 eV, direct, at M."]}, "run_times": {"this_calculation": ["Our DFT code, r²SCAN+U single point, 49 runs (spin-polarised): from 12 s (26 atoms, 32 k-points, light settings) to 8.5 min (52 atoms, 32 k-points, light settings) on 4 vCPUs, summing to 69 min.", "Our DFT code, r²SCAN+U single point, 5 runs (spin-polarised): from 13 s (26 atoms, 32 k-points) to 80 s (52 atoms, 60 k-points) on 16 vCPUs (AMD EPYC), summing to 4.0 min.", "Our DFT code, r²SCAN+U single point (52 atoms, 96 k-points, spin-polarised): 6 s on one H100 GPU.", "Our DFT code, r²SCAN+U search for the lowest filling of the orbitals, 3 runs (spin-polarised, light settings): from 1.8 min (52 atoms, 4 k-points) to 8.3 min (26 atoms, 12 k-points) on 4 vCPUs (Intel Xeon), summing to 13 min.", "Our DFT code, r²SCAN+U relaxation, 7 runs (spin-polarised): from 32 s (26 atoms, 48 k-points, 5 steps) to 2.3 min (52 atoms, 16 k-points, 7 steps) on 4 vCPUs, summing to 9.7 min.", "Our DFT code, r²SCAN+U relaxation, 4 runs (spin-polarised): from 58 s (26 atoms, 75 k-points, 9 steps) to 4.8 min (52 atoms, 16 k-points, 6 steps) on 16 vCPUs, summing to 12 min.", "Our DFT code, r²SCAN+U single point with band energies, 2 runs (26 atoms, 192 k-points, spin-polarised): 1.9 min (bands at 34 k-points) and 2.3 min (bands at 46 k-points) on 4 vCPUs.", "Together these used 11 vCPU-hours and 6 s of an H100."]}}